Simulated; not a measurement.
{"formula": "YPtGe2", "space_group": "Immm", "property": "relaxed structure and formation energy", "method": {"name": "r²SCAN", "program": "dft", "known_error": "On alloys and other crystals with few anions or none in our tests, it missed measured formation enthalpies by 0.05 eV per atom and volumes by 1.5% on average. Its competing phases and elements may have used one too. Put on one zero, their energies agreed within 0.13 meV per atom in nine of ten, but about one magnetic run in fifty ended in another state."}, "notes": ["A learned potential took the relaxation's first steps, and DFT finished it. No distortion of lower symmetry was looked for, except any that an order of spins or orbitals brings, so the crystal may be unstable against one.", "The values with spin–orbit coupling rest on a further run, with no atom moved. All the others leave it out.", "The hull is built from a list of measured and predicted phases of these elements, in the same method. Most of those were relaxed by a learned potential and then loosely by DFT, which in a few left the potential's cell as it was.", "In our tests the cohesive energies of 22 transition metals missed by 0.4 eV per atom on average, and a compound carries its elements' errors in proportion.", "The states at the Fermi level are averaged over about 0.1 eV.", "A label such as Y1 counts that element's sites, in the structure's order.", "The formation energy is relative to hcp Y (ferromagnetic in r²SCAN, unlike the real metal; the moments lower it by about 40 meV per atom), fcc Pt and diamond Ge."], "values": {"formation_energy_eV_per_atom": -0.937, "energy_above_hull_meV_per_atom": 0, "cohesive_energy_eV_per_atom": 5.33, "band_gap_eV": 0.0, "states_at_fermi_level_per_eV_per_atom": 0.27, "unenhanced_sommerfeld_coefficient_mJ_per_K2_per_mol_of_atoms": 0.63, "density_g_per_cm3": 9.23, "volume_Å3_per_atom": 19.31, "magnetic_order": "none", "formation_energy_with_spin_orbit_eV_per_atom": -0.931, "band_gap_with_spin_orbit_eV": 0.0, "states_at_fermi_level_with_spin_orbit_per_eV_per_atom": 0.26, "dimensions_of_bonding": 3, "is_polar": false, "nearest_neighbours_Å": {"Ge–Ge": 2.38, "Pt–Ge": 2.48, "Y–Ge": 2.99}, "neighbours": {"Y1": "10 Ge (4 at 3.23, 4 at 3.36 and 2 at 3.45 Å) and 4 Pt at 3.26 Å", "Y2": "8 Ge (4 at 2.99, 2 at 3.00 and 2 at 3.04 Å) and 6 Pt (4 at 3.20 and 2 at 3.28 Å)", "Pt": "5 Ge at 2.48 to 2.63 Å and 5 Y (2 at 3.20, 2 at 3.26 and 1 at 3.28 Å)", "Ge1": "1 Ge at 2.38 Å, 2 Pt at 2.49 Å and 4 Y at 3.36 Å [4 more Ge at 3.30 Å]", "Ge2": "1 Ge at 2.43 Å, 2 Pt at 2.51 Å and 6 Y (2 at 3.00 and 4 at 3.23 Å)", "Ge3": "3 Pt (2 at 2.48 and 1 at 2.63 Å), 1 Ge at 2.62 Å and 4 Y (2 at 2.99, 1 at 3.04 and 1 at 3.45 Å) [4 more Ge at 3.20 to 3.30 Å]"}, "shortest_distances_of_other_pairs_Å": {"Y–Y": 3.9, "Pt–Pt": 3.98}, "lowest_mixture_of_other_formulas": [{"formula": "YPtGe", "space_group": "Pmmn", "share_of_atoms": 0.75, "formation_energy_eV_per_atom": -1.237, "structure_is_by_analogy": true}, {"formula": "Ge", "share_of_atoms": 0.25}], "energy_above_that_mixture_meV_per_atom": -9}, "structure": {"cell": {"a": 4.323, "b": 8.699, "c": 16.436}, "sites": [["Y", "4g", 0, 0.2381, 0], ["Y", "4i", 0, 0, 0.2008], ["Pt", "8l", 0, 0.2474, 0.3518], ["Ge", "4i", 0, 0, 0.4275], ["Ge", "4j", 0.5, 0, 0.0739], ["Ge", "8l", 0, 0.3496, 0.2014]], "relaxed_in": "r²SCAN", "before_relaxation": {"source": "a calculated one from the Materials Project", "space_group": "Immm", "cell": {"a": 4.368, "b": 8.8, "c": 16.406}, "sites": [["Y", "4g", 0, 0.2378, 0], ["Y", "4i", 0, 0, 0.2027], ["Pt", "8l", 0, 0.2499, 0.3517], ["Ge", "4i", 0, 0, 0.426], ["Ge", "4j", 0.5, 0, 0.0742], ["Ge", "8l", 0, 0.3496, 0.1991]]}}, "notes_on_the_results": {"notes": ["Learned potentials relaxed some other structures of this formula and put them higher, and DFT didn't calculate them. The nearest is in space group Cmcm, and is estimated to lie about 65 meV per atom higher.", "The relaxed crystal is itself among the listed phases, one from the Materials Project, and the Materials Project or the COD lists a sample in its space group.", "No lower state came from starting with parallel spins.", "Its electrons could fill whole bands, but these overlap the next by at least 1.58 eV."]}, "run_times": {"relaxation_and_ground_state": ["r²SCAN single point, 2 runs (16 atoms): 16 s (135 k-points, light settings) and 19 s (40 k-points, spin-polarised) on 4 vCPUs (AMD EPYC).", "r²SCAN single point, 3 runs (16 atoms): from 10 s (135 k-points, spin-polarised, light settings) to 13 s (288 k-points) on 16 vCPUs (AMD EPYC), summing to 35 s.", "r²SCAN relaxation, 2 runs (16 atoms): 22 s (135 k-points, 7 steps) and 27 s (288 k-points, 5 steps) on 16 vCPUs (AMD EPYC).", "r²SCAN single point with band energies (16 atoms, 135 k-points, bands at 123 k-points): 16 s on 16 vCPUs (AMD EPYC).", "r²SCAN single point with density of states (16 atoms, 80 k-points, 640-point k-mesh for the density of states): 12 s on 16 vCPUs (AMD EPYC).", "r²SCAN+SOC single point with density of states (16 atoms, 80 k-points, 640-point k-mesh for the density of states): 68 s on 16 vCPUs (AMD EPYC).", "Together these used 50 vCPU-minutes."]}}